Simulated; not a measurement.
{"series": "A metal's adatom takes a ligand from the terrace and desorbs (the metal and its face: Pt on Pt(111); the element that it takes: O; the atoms of that element that it already has: 1; its other ligands, which are O atoms: 0)", "what_changes": "the atoms of that element on the cell's terrace", "about": "These values are gathered from the members' own records, and the series may have further members that aren't given here. A pair of members is compared in the methods that have both. The methods disagree on it if two put it in opposite orders, each by more than any stated margin, and it's otherwise too close to tell if one is within that margin. Signs are counted likewise. A percentage is null where the mean size is within the margin. Agreement between methods doesn't show that they're right.", "quantities": [{"quantity": "the barrier to the ligand's uptake, from the lowest earlier minimum, in eV", "methods_and_checks": ["Plane-wave PAW DFT on slabs in the DFT code, with no zero-point terms. A learned potential proposed the structures, r²SCAN+rVV10 converged them, and any other method is a single point on those. This sort of step hasn't been checked against measurements. In a related check of 14 measured bonds of H, O, Cl and I atoms to metals, r²SCAN+rVV10 overbound by a mean 12% (28% in the four with a halogen), where RPBE erred by 5%. RPBE has no dispersion term, so can put a state that dispersion binds, as it does a large adsorbed molecule, far too high. The methods' agreement is therefore also counted without it. Each member's path starts from just one arrangement. So a difference of several tenths of an eV, or as much as a barrier itself, may only reflect the side from which the ligand comes, or a missed path."], "members": [{"member": "1", "note": "Its own record lists a doubt. It counts from a form of the surface 0.26 eV below the prepared one. The barrier counts from before a move of 2.7 Å to the path's start, whose own saddle wasn't located. Its path ends 0.89 eV above the lowest adsorbed product found. ", "r²SCAN+rVV10": 1.02, "rev-vdW-DF2": 0.96, "RPBE": 0.98}, {"member": "4", "note": "Its own record lists a doubt. It counts from a form of the surface 0.29 eV below the prepared one. The barrier's saddle is that of the approach across the terrace, with the new bond's atoms still 4.4 Å apart. The new bond forms over another saddle than the barrier's, which r²SCAN+rVV10 puts at +0.76 eV from the surface before the step.", "r²SCAN+rVV10": 0.85, "rev-vdW-DF2": 0.86, "RPBE": 0.99}, {"member": "9", "note": "The terrace also rebuilds, with Pt57 moving by over 1.1 Å, and the path's values include that. It counts from a form of the surface 0.22 eV below the prepared one."}], "agreement": {"margin": 0.03, "all methods but RPBE": {"on_each_member's_sign": {"agree": 2, "disagree": 0}, "on_each_pair's_order": {"agree": 1, "disagree": 0}}, "all methods": {"on_each_member's_sign": {"agree": 2, "disagree": 0}, "on_each_pair's_order": {"agree": 0, "disagree": 0, "too_close_to_tell": 1}}, "rev-vdW-DF2 against r²SCAN+rVV10": {"on_each_member's_sign": {"agree": 2, "disagree": 0}, "on_each_pair's_order": {"agree": 1, "disagree": 0}, "mean_difference": -0.025, "mean_absolute_difference_as_percent_of_the_mean_size": 3.7, "mean_absolute_difference_in_changes_between_members_as_percent_of_their_mean_size": 41.2}, "RPBE against r²SCAN+rVV10": {"on_each_member's_sign": {"agree": 2, "disagree": 0}, "on_each_pair's_order": {"agree": 0, "disagree": 0, "too_close_to_tell": 1}, "mean_difference": 0.05, "mean_absolute_difference_as_percent_of_the_mean_size": 9.6, "mean_absolute_difference_in_changes_between_members_as_percent_of_their_mean_size": 105.9}}}, {"quantity": "the reaction energy of the ligand's uptake, to the lowest adsorbed product found, in eV", "methods_and_checks": ["Plane-wave PAW DFT on slabs in the DFT code, with no zero-point terms. A learned potential proposed the structures, r²SCAN+rVV10 converged them, and any other method is a single point on those. This sort of step hasn't been checked against measurements. In a related check of 14 measured bonds of H, O, Cl and I atoms to metals, r²SCAN+rVV10 overbound by a mean 12% (28% in the four with a halogen), where RPBE erred by 5%. RPBE has no dispersion term, so can put a state that dispersion binds, as it does a large adsorbed molecule, far too high. The methods' agreement is therefore also counted without it."], "members": [{"member": "1", "note": "Its own record lists a doubt. It counts from a form of the surface 0.26 eV below the prepared one.", "r²SCAN+rVV10": -0.21, "rev-vdW-DF2": -0.19, "RPBE": -0.02}, {"member": "4", "note": "Its own record lists a doubt. It counts from a form of the surface 0.29 eV below the prepared one.", "r²SCAN+rVV10": -0.5, "rev-vdW-DF2": -0.52, "RPBE": -0.4}, {"member": "9", "note": "Its own record lists a doubt. It counts from a form of the surface 0.22 eV below the prepared one.", "r²SCAN+rVV10": -0.83, "rev-vdW-DF2": -0.82}]}, {"quantity": "the desorption energy of the lowest adsorbed product found, in eV", "methods_and_checks": ["Plane-wave PAW DFT on slabs in the DFT code, with no zero-point terms. A learned potential proposed the structures, r²SCAN+rVV10 converged them, and any other method is a single point on those. This sort of step hasn't been checked against measurements. In a related check of 14 measured bonds of H, O, Cl and I atoms to metals, r²SCAN+rVV10 overbound by a mean 12% (28% in the four with a halogen), where RPBE erred by 5%. RPBE has no dispersion term, so can put a state that dispersion binds, as it does a large adsorbed molecule, far too high. The methods' agreement is therefore also counted without it."], "members": [{"member": "1", "note": "Its own record lists a doubt.", "r²SCAN+rVV10": 3.48, "rev-vdW-DF2": 2.84, "RPBE": 1.61}, {"member": "4", "note": "Its own record lists a doubt.", "r²SCAN+rVV10": 3.16, "rev-vdW-DF2": 2.55, "RPBE": 1.31}, {"member": "9", "note": "Its own record lists a doubt.", "r²SCAN+rVV10": 1.85, "rev-vdW-DF2": 1.28}]}, {"quantity": "the reaction energy, to the product in the gas, in eV", "methods_and_checks": ["Plane-wave PAW DFT on slabs in the DFT code, with no zero-point terms. A learned potential proposed the structures, r²SCAN+rVV10 converged them, and any other method is a single point on those. This sort of step hasn't been checked against measurements. In a related check of 14 measured bonds of H, O, Cl and I atoms to metals, r²SCAN+rVV10 overbound by a mean 12% (28% in the four with a halogen), where RPBE erred by 5%. RPBE has no dispersion term, so can put a state that dispersion binds, as it does a large adsorbed molecule, far too high. The methods' agreement is therefore also counted without it."], "members": [{"member": "1", "note": "Its own record lists a doubt. It counts from a form of the surface 0.26 eV below the prepared one.", "r²SCAN+rVV10": 3.27, "rev-vdW-DF2": 2.65, "RPBE": 1.59}, {"member": "4", "note": "Its own record lists a doubt. It counts from a form of the surface 0.29 eV below the prepared one.", "r²SCAN+rVV10": 2.66, "rev-vdW-DF2": 2.03, "RPBE": 0.91}, {"member": "9", "note": "Its own record lists a doubt. It counts from a form of the surface 0.22 eV below the prepared one.", "r²SCAN+rVV10": 1.01, "rev-vdW-DF2": 0.47, "RPBE": -0.74}], "agreement": {"margin": 0.03, "all methods but RPBE": {"on_each_member's_sign": {"agree": 3, "disagree": 0}, "on_each_pair's_order": {"agree": 3, "disagree": 0}}, "all methods": {"on_each_member's_sign": {"agree": 2, "disagree": 1}, "on_each_pair's_order": {"agree": 3, "disagree": 0}}, "rev-vdW-DF2 against r²SCAN+rVV10": {"on_each_member's_sign": {"agree": 3, "disagree": 0}, "on_each_pair's_order": {"agree": 3, "disagree": 0}, "mean_difference": -0.597, "mean_absolute_difference_as_percent_of_the_mean_size": 25.8, "mean_absolute_difference_in_changes_between_members_as_percent_of_their_mean_size": 4.0}, "RPBE against r²SCAN+rVV10": {"on_each_member's_sign": {"agree": 2, "disagree": 1}, "on_each_pair's_order": {"agree": 3, "disagree": 0}, "mean_difference": -1.73, "mean_absolute_difference_as_percent_of_the_mean_size": 74.6, "mean_absolute_difference_in_changes_between_members_as_percent_of_their_mean_size": 3.1}}}]}